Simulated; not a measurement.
{"formula": "CuSeO3", "space_group": "C2/m", "property": "one free layer's structure and bands, and the energy to peel it off the crystal", "method": {"name": "r²SCAN+rVV10, with HSE06 for the gap that is marked so", "program": "dft", "known_error": "Layers with moments or a Hubbard U are all but untested against measurement, and in our tests of r²SCAN+rVV10 on others its exfoliation energies lay within the wide scatter of measurements for three crystals and 35% under the one measurement for a fourth, the gaps of 11 monolayers were on average a fifth narrower than tunnelling spectra give on a substrate (which itself narrows them), and the ionisation energies of three dichalcogenides were within 0.15 eV of the usual values on a substrate, so that with the narrow gaps their affinities came out 0.4 to 0.6 eV too large, while wide-gap BN's ionisation energy was 1.5 eV too small. Those tests were all without HSE06."}, "notes": ["Here k is in the reciprocal vectors of the layer's cell.", "The layer's values leave out spin–orbit coupling.", "The free layer keeps the order of spins that it has within the crystal, and no other was tried.", "The shortest contact between the crystal's layers is O–O.", "The layer was relaxed with about 14 Å of vacuum between its images, keeping its symmetry, and wasn't tested for distortions or unstable vibrations. Its cell is converged to about 0.3% by its stress, with any steps made between relaxations in fixed cells.", "The space group and the ground state are the bulk crystal's, as are the sizes of the errors in the later notes, though their warnings about the method hold for the layer too.", "The remaining notes are on the crystal's structure and ground state.", "r²SCAN binds monovalent Cu in oxides too weakly against divalent Cu and the metal, by about 0.1 eV for each Cu atom in our test against measurement. So it makes Cu₂O unstable against CuO and Cu, though the real one is stable.", "Without a U, the gap in r²SCAN+rVV10 of a compound with moments on an open d shell can be several times too narrow.", "r²SCAN+rVV10 can choose the wrong magnetic order, or give one to a crystal that really has none."], "caution": "Some of these results are doubtful; see the notes after them.", "structure": {"free_layer": {"layer_group_in_its_standard_setting": "c2/m11", "cell": {"a": 4.726, "b": 4.726, "gamma": 97.98}, "columns": ["element", "x", "y", "height_Å", "moment_within_its_sphere_μB"], "atoms": [["Cu", 0.0, 0.5, 0.0, -0.64], ["Cu", 0.5, 0.0, 0.0, 0.64], ["Se", 0.9746, 0.9746, -2.085, 0.0], ["Se", 0.0254, 0.0254, 2.085, 0.0], ["O", 0.3131, 0.9313, -1.691, 0.07], ["O", 0.9313, 0.3131, -1.691, -0.07], ["O", 0.7952, 0.7952, -0.715, 0.0], ["O", 0.2048, 0.2048, 0.715, 0.0], ["O", 0.0687, 0.6869, 1.691, -0.07], ["O", 0.6869, 0.0687, 1.691, 0.07]], "relaxed_in": "r²SCAN+rVV10"}, "bulk_crystal": {"cell": {"a": 6.433, "b": 7.054, "c": 6.929, "beta": 119.01}, "sites": [["Cu", "4e", 0.25, 0.25, 0], ["Se", "4i", 0.1574, 0, 0.3451], ["O", "4i", 0.136, 0, 0.8792], ["O", "8j", 0.2626, 0.1928, 0.2753]], "relaxed_in": "r²SCAN+rVV10", "starting_structure": "a calculated one from the Alexandria database"}}, "values": {"exfoliation_energy_meV_per_Å2": 22.8, "exfoliation_energy_meV_per_atom": 52, "layer_band_gap_eV": 1.45, "layer_gap_is_direct": null, "layer_least_direct_gap_eV": 1.46, "layer_least_direct_gap_at": "k = (0.5, 0)", "layer_band_gap_hse06_eV": 3.47, "layer_ionisation_energy_eV": 5.76, "layer_electron_affinity_eV": 4.31, "layer_magnetic_order": "antiferromagnetic", "layer_thickness_between_outermost_nuclei_Å": 4.17, "layer_strain_when_freed_percent": {"least": -3.6, "greatest": 1.1}, "layer_spacing_in_the_crystal_Å": 6.06, "shortest_contact_between_layers_Å": 3.13}, "ground_state": {"method": "r²SCAN+rVV10", "program": "dft", "energy_above_hull_meV_per_atom": 20, "magnetic_order": "antiferromagnetic"}, "notes_on_the_results": {"notes": ["The layer's gap comes out indirect, with its valence top at k = (0, 0.5) and its conduction bottom at k = (0.5, −0.5), but by under 0.1 eV, too little for the method to settle.", "In HSE06, by the DFT code, at the same positions and without spin–orbit coupling, the layer's gap is 3.47 eV. The crystal's gap in HSE06 is 3.29 eV.", "The remaining notes are on the crystal's structure and ground state.", "The crystal lies 20 meV per atom above another structure of this formula, one from the Materials Project in space group Pbca."]}, "run_times": {"this_property": ["r²SCAN+rVV10 single point, 5 runs (10 atoms, spin-polarised): from 7 s to 10 s (both of those: 5×5×5 k-mesh) on 16 vCPUs (AMD EPYC), summing to 40 s.", "r²SCAN+rVV10 relaxation in a fixed cell, 6 runs (10 atoms, 25 k-points, spin-polarised, cell with vacuum): from 11 s (6 steps) to 14 s (5 steps) on 16 vCPUs (AMD EPYC), summing to 73 s.", "r²SCAN+rVV10 single point with band energies, 3 runs (10 atoms, 25 k-points, spin-polarised, cell with vacuum): from 12 s (bands at 34 k-points) to 19 s (bands at 93 k-points) on 16 vCPUs (AMD EPYC), summing to 47 s.", "HSE06 single point with band energies, 2 runs (10 atoms, spin-polarised): 31 s (63 k-points, bands at 3 k-points) and 37 s (30 k-points, bands at 6 k-points) on 16 vCPUs (AMD EPYC).", "Together these used 61 vCPU-minutes."]}}